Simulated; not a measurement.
{"formula": "Y2Bi2O7", "space_group": "P2_1", "property": "Bader charges", "method": {"name": "r²SCAN, with Bader's analysis of the density", "program": "our DFT code", "known_error": "In our tests on over 100 crystals, our DFT code's and VASP's mean charges of an element differed by 0.01 e in the median, and by about 0.3 e at most, in perchlorates, where our DFT code's match a calculation with all the electrons."}, "notes": ["Sites are numbered by element in the order of the structure's list, and are given only where an element's atoms differ by 0.05 e or more.", "A Bader charge is not an oxidation state: in a salt it's usually smaller, and in an alloy it also counts how the atoms share the space.", "Our own script averages the atoms' charges, and gives any maximum of the density on a bond between two like atoms of a non-metal or metalloid to those atoms.", "The values leave out spin–orbit coupling."], "caution": "The crystal's structure or ground state is in some doubt; see the notes after the results.", "structure": {"cell": {"a": 8.071, "b": 5.749, "c": 13.854, "beta": 100.48}, "sites": [["Y", "2a", 0.1189, 0, 0.0587], ["Y", "2a", 0.2706, 0.4614, 0.4364], ["Y", "2a", 0.2958, 0.9297, 0.6322], ["Y", "2a", 0.3572, 0.4831, 0.8873], ["Bi", "2a", 0.0244, 0.4445, 0.6156], ["Bi", "2a", 0.0728, 0.9506, 0.817], ["Bi", "2a", 0.4112, 0.4809, 0.1663], ["Bi", "2a", 0.447, 0.9659, 0.3505], ["O", "2a", 0.0232, 0.5744, 0.3208], ["O", "2a", 0.0754, 0.233, 0.9154], ["O", "2a", 0.1074, 0.7311, 0.5199], ["O", "2a", 0.165, 0.3385, 0.1456], ["O", "2a", 0.1515, 0.6588, 0.7506], ["O", "2a", 0.1522, 0.7331, 0.9421], ["O", "2a", 0.2096, 0.1199, 0.3678], ["O", "2a", 0.2795, 0.2843, 0.5799], ["O", "2a", 0.3208, 0.1208, 0.8026], ["O", "2a", 0.359, 0.8257, 0.1323], ["O", "2a", 0.4163, 0.5482, 0.3157], ["O", "2a", 0.4389, 0.3067, 0.039], ["O", "2a", 0.451, 0.7349, 0.5362], ["O", "2a", 0.4652, 0.6864, 0.7638]], "relaxed_in": "r²SCAN", "starting_structure": "a calculated one from the Materials Project"}, "values": {"mean_charges_e": {"Y": 2.26, "Bi": 2.24, "O": -1.29}, "charges_of_unlike_sites_e": {"Y1": 2.27, "Y2": 2.24, "Y3": 2.22, "Y4": 2.31, "Bi1": 1.99, "Bi2": 2.5, "Bi3": 2.56, "Bi4": 1.91, "O1": -1.23, "O2": -1.3, "O3": -1.35, "O4": -1.25, "O5": -1.24, "O6": -1.3, "O7": -1.31, "O8": -1.36, "O9": -1.28, "O10": -1.25, "O11": -1.28, "O12": -1.25, "O13": -1.37, "O14": -1.25}, "mean_basin_volumes_Å3": {"Y": 12.9, "Bi": 15.5, "O": 14.5}}, "ground_state": {"method": "r²SCAN", "program": "our DFT code", "energy_above_hull_meV_per_atom": 115, "magnetic_order": "none"}, "notes_on_the_results": {"notes": ["The remaining notes are on the crystal's structure and ground state.", "Learned potentials relaxed some other structures of this formula and put them higher, and DFT didn't calculate them, so one may still be lower.", "The ground state's band edges weren't searched for again with spin–orbit coupling, so its gap with that may be too wide.", "In r²SCAN, a gap as narrow as this crystal's is often half the real one, or less."]}, "run_times": {"this_property": ["Our DFT code, r²SCAN single point with Bader charges (44 atoms, 72 k-points): 85 s on 16 vCPUs (Intel Xeon)."]}}